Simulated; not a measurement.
{"formula": "WO2", "space_group": "P4_2/mnm", "property": "vacancy", "of": {"defect": "O vacancy", "charge": 0}, "method": {"name": "r²SCAN+U (U = 3 eV on W) supercell, relaxed in a fixed cell", "program": "dft"}, "notes": ["It is in a ferromagnetic supercell of 72 atoms that repeats every 9.3 Å.", "The crystal is a metal, so the vacancy's electrons weren't started on chosen atoms, where a U might hold them.", "With a U, the energy of elemental O has a shift that is fitted to measured formation enthalpies.", "In the compound the chemical potential of O is at most its element's, and wherever it is lower, the vacancy costs less by as much.", "The values leave out spin–orbit coupling.", "The remaining notes are on the crystal's structure and ground state.", "The magnetic orders were compared without spin–orbit coupling, which is strong on W, and can change which is lowest.", "r²SCAN+U can choose the wrong magnetic order, or give one to a crystal that really has none."], "caution": "The crystal's structure or ground state is in some doubt; see the notes after the results.", "structure": {"cell": {"a": 4.649, "c": 3.243}, "sites": [["W", "2a", 0, 0, 0], ["O", "4f", 0.3038, 0.3038, 0]], "relaxed_in": "r²SCAN+U (U = 3 eV on W)", "starting_structure": "a calculated one from the Materials Project"}, "values": {"formation_energy_with_its_atom_put_in_its_element_eV": 6.08, "the_same_with_no_atom_moved_eV": 6.15, "element_as": "O₂'s fitted energy", "change_of_net_moment_muB": 0.0}, "ground_state": {"method": "r²SCAN+U", "program": "dft", "energy_above_hull_meV_per_atom": 0, "magnetic_order": "ferromagnetic"}, "notes_on_the_results": {"notes": ["Relaxing moves the nearest atoms: 3 W by 0.12 Å inwards on average.", "A learned potential (PET-OMat) gave DFT its first guess, and found no other low minimum by pushing the atoms around this vacancy.", "The remaining notes are on the crystal's structure and ground state.", "Two compounds that might be among its lowest competing phases, W₈O₂₁ (from the Materials Project, space group Pbam, with 116 atoms in its primitive cell) and W₂₅O₇₃ (from the Materials Project, space group P2/c, with 196 atoms in its primitive cell), went uncalculated, so the energy above the hull may be too low.", "The lowest calculated mixture of competing phases rests on the fitted energy of W, with which that metal's compounds are usually off by 0.1 eV for each of its atoms, and seldom by over 0.3. Alloys and other metal-rich compounds of W are left out in r²SCAN+U, and one of them might lower the mixture.", "The crystal comes out as a metal with its U, which suits insulators: a U favours moments, and an order of charges or orbitals that would open a gap can be missed.", "A U works against bonds between atoms of Mo or W, and favours moments in their place: in our tests with r²SCAN, it removed the pairs of MoO₂'s measured structure, and took the real La₂Mo₂O₇ from 9 to 67 meV per atom above the hull. Here such atoms have moments and lie near enough to bond, so those moments, the structure and any gap may be false, and the crystal may seem more stable than it is."]}, "run_times": {"this_property": ["The learned potential PET-OMat, relaxations of a supercell with a vacancy (71 atoms, 1 defect position): 30 s on 16 vCPUs (Intel Xeon).", "r²SCAN+U relaxation in a fixed cell, 2 runs (3×3×3 k-mesh, spin-polarised): 9.2 min (71 atoms, 5 steps) and 18 min (72 atoms, 4 steps) on 16 vCPUs.", "r²SCAN+U single point, 2 runs (6 atoms, spin-polarised): 22 s (324 k-points) and 54 s (2,304 k-points) on 4 vCPUs (AMD EPYC).", "r²SCAN+U single point, 2 runs (71 atoms, spin-polarised): 19 min (3×3×3 k-mesh) and 19 min (192 k-points) on 32 vCPUs (Intel Xeon).", "r²SCAN+U single point, with its SCF unconverged (71 atoms, 3×3×3 k-mesh, spin-polarised): 9.5 min on 16 vCPUs (AMD EPYC).", "Together these used 30 vCPU-hours.", "Its runs, timed or not, include those on the perfect crystal, but not any shared ones behind its element's energy."]}}